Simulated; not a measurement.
{"formula": "Lu6Ge4O17", "space_group": "P2/c", "property": "point defect", "of": {"defect": "Sb on Ge's site", "site": ["Ge", "4g", 0.2764, 0.0761, 0.229]}, "method": {"name": "r²SCAN supercell at one k-point, searched from several starting structures in PBEsol, relaxed in VASP, given its energies by single points in our DFT code, corrected for its size, and set against HSE06's band edges", "program": "VASP 6.6.1 for the supercells' structures, with our DFT code for their energies, our DFT code for the band edges and the permittivity, and pydefect 0.10.1 for the correction", "known_error": "Twenty donors' levels were 0.15 eV from measured ones on average, but the seven deeper than 0.1 eV were 0.4 off and the worst 1.4; formation energies were 0.5 eV off for Schottky and Frenkel pairs, nearly all in halides, and a like calculation of neutral oxygen vacancies was 0.8 eV off. All those tests but the oxygen vacancies' had VASP's energies for the supercells, and not our DFT code's. The cells weren't relaxed again in our DFT code, which would usually change the energies only slightly. A capture's relaxation and emission peak are more sensitive to that."}, "notes": ["The remaining notes are on the crystal's structure and ground state.", "The gap in r²SCAN is typically 20 to 30% too narrow, by our tests."], "caution": "Some of these results are doubtful; see the notes after them.", "structure": {"cell": {"a": 10.89, "b": 6.868, "c": 10.528, "beta": 111.58}, "sites": [["Lu", "4g", 0.073, 0.1617, 0.4266], ["Lu", "4g", 0.3304, 0.4053, 0.6946], ["Lu", "4g", 0.4515, 0.2533, 0.0256], ["Ge", "4g", 0.117, 0.3613, 0.8967], ["Ge", "4g", 0.2764, 0.0761, 0.229], ["O", "2e", 0, 0.5296, 0.25], ["O", "4g", 0.0549, 0.1558, 0.9488], ["O", "4g", 0.1286, 0.1426, 0.2482], ["O", "4g", 0.1461, 0.4477, 0.5128], ["O", "4g", 0.2573, 0.1122, 0.6119], ["O", "4g", 0.2597, 0.3239, 0.8623], ["O", "4g", 0.344, 0.2764, 0.1722], ["O", "4g", 0.4005, 0.0222, 0.3872], ["O", "4g", 0.4855, 0.4229, 0.6126]], "relaxed_in": "r²SCAN", "starting_structure": "a measured one from the Crystallography Open Database"}, "values": {"host_band_gap_eV": 5.38, "stable_charges": [1, -1], "transition_levels": [{"charges": "+1/-1", "above_valence_band_eV": 3.45, "below_conduction_band_eV": 1.93}], "formation_energy_with_fermi_level_at_valence_band_top_eV": {"+1": -1.44, "0": 2.12, "-1": 5.46}, "formation_energy_with_fermi_level_in_mid_gap_eV": 1.25, "growth_for_these_energies": {"favours_the_defect": "most", "chemical_potentials_from_elements_at_0_K_eV": {"Sb": 0.0, "Ge": -0.94}, "in_equilibrium_with": ["the phases into which the crystal would decompose, in its place", "elemental Sb", "solid Lu₂O₃ from the Materials Project", "solid Lu₂Ge₂O₇ (structure by analogy)", "solid Lu₃SbO₇ from the Materials Project"]}, "capture_of_a_carrier": {"charge_before": -1, "captures": "hole", "zero_phonon_line_eV": 3.35, "relaxation_energy_eV": null, "mean_phonon_energy_meV": null, "huang_rhys_factor": null, "classical_barrier_to_nonradiative_capture_eV": null, "emission_peak_if_radiative_eV": null, "emission_width_at_300_K_eV": null}}, "ground_state": {"method": "r²SCAN", "program": "our DFT code", "energy_above_hull_meV_per_atom": 14, "magnetic_order": "none"}, "notes_on_the_results": {"notes": ["Charges from +1 to −1 were calculated, in a supercell of 108 atoms whose images lie 12.0 Å apart. There, at one mean-value k-point, away from Γ, VASP relaxed 13 defect structures with PBEsol, and then, with r²SCAN, the best at each charge that the defect held. A relaxation stops, often at its first step in the second functional, once it is predicted to gain under 4 meV more in the first or 8 meV in the second, and that gain is counted. One that runs out of steps may have up to 50 meV left. The size correction (after Kumagai and Oba) uses a static permittivity of 9.1 to 12.0 by axis. Of two sites it is on the one that is lowest at a charge of +1, by 0.13 eV in PBEsol. Its other charges were started only there, and on another site its levels may differ.", "Aligned by the mean electrostatic potential, HSE06's valence-band top lies 0.88 eV below r²SCAN's, and its conduction-band bottom 0.36 eV above r²SCAN's, whose gap is 4.14 eV with the supercell's settings. Unless it is said below, a deep level stays put while those edges move, so its depth changes by that edge's shift.", "The formation energies and levels are from single points in our DFT code with r²SCAN, at the same k-point, on the structures that VASP relaxed: the perfect cell's and the defect's at charges of +1, 0 and −1. The elements' energies are our DFT code's too, as the chemical potentials are. The structures, the spins, the orbitals that decide which states count and the relaxation that follows a capture are VASP's. So are r²SCAN's own gap and band edges above.", "The level (+1/−1) takes more than one electron at once (negative U), and there the charge 0 lies 0.10 eV higher.", "At a charge of +1, it has 4 O at 1.87 to 1.90 Å, where Ge had 4 O at 1.76 Å. At a charge of −1, it has 3 O at 1.96 Å, where Ge had 4 O at 1.76 Å (of which 1 O is now 2.96 Å away), and lies 0.3 Å off the site, and one O atom has moved 1.5 Å away from the defect's site.", "These energies put the crystal 14 meV per atom above its competing phases of other formulas, which is within the functional's error, so it is taken as level with them, which narrows the chemical potentials' range or fixes them.", "At a charge of −1 the defect can capture a hole from the valence-band top, which frees 3.35 eV. The energy that the atoms then give to phonons is uncertain, since before they move the captured carrier may lie partly in a band, so it isn't given, and nor is what follows from it. Any error in HSE06's gap passes into these energies. This capture is at the level (0/−1), 3.35 eV above the valence-band top and 2.03 eV below the conduction-band bottom. That isn't among the levels above, since the state at a charge of 0 misses being stable by 0.10 eV where it comes nearest. In that state, with one unpaired electron and 78% of the atoms' spin on one Sb and two O, it has 4 O at 1.94 to 2.02 Å, where Ge had 4 O at 1.76 Å.", "O₂ is taken as no richer than at 1000 K and 1 bar, and all else is at 0 K. With the Fermi level less than 1.44 eV above the valence-band top its energy is below zero, so it would form until it had pushed the Fermi level back.", "Only the nearest neighbours are listed, so longer bonds may be left out. HSE06 often makes so wide a gap too narrow, by a few tenths of an eV or, in the widest, by over 2 eV, so levels may lie further from one edge or both than is given, and one just inside the true gap may be missed. The edges' error also passes into the formation energies of charged states, and of those with a shallow or localised carrier."]}, "run_times": {"this_property": ["Our DFT code, r²SCAN single point (54 atoms, 18 k-points): 12 s on 16 vCPUs (AMD EPYC).", "Our DFT code, r²SCAN single point, 4 runs (108 atoms, 1 k-point): from 54 s (charged cell) to 8.3 min (spin-polarised) on 4 vCPUs (Intel Xeon), summing to 13 min.", "Our DFT code, HSE06 single point with band energies (54 atoms, 12 k-points, bands at 2 k-points): 5.2 min on 32 vCPUs (AMD EPYC).", "Our DFT code, r²SCAN single point with band energies (54 atoms, 45 k-points, bands at 4 k-points): 24 s on 16 vCPUs (AMD EPYC).", "Our DFT code, r²SCAN DFPT Γ-point phonons, permittivity and Born charges with their ground state (54 atoms, 18 k-points, further k-points of its own for the field's response): 8.8 min on 16 vCPUs (AMD EPYC).", "pydefect, finite-size charge corrections, 13 runs: 2 to 3 s each on 4 vCPUs, summing to 37 s.", "Its runs, timed or not, include those on the perfect crystal, and any on an element, but not those behind its hull of competing phases."]}}